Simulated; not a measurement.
{"formula": "Pd4AgGa", "space_group": "Cmmm", "property": "Bader charges", "method": {"name": "r²SCAN, with Bader's analysis of the density", "program": "our DFT code", "known_error": "In our tests on over 100 crystals, our DFT code's and VASP's mean charges of an element differed by 0.01 e in the median, and by about 0.3 e at most, in perchlorates, where our DFT code's match a calculation with all the electrons."}, "notes": ["A Bader charge is not an oxidation state: in a salt it's usually smaller, and in an alloy it also counts how the atoms share the space.", "Our own script averages the atoms' charges, and gives any maximum of the density on a bond between two like atoms of a non-metal or metalloid to those atoms.", "Electrons between the atoms, as in an electride, count as an atom's unless the density has a maximum there."], "values": {"mean_charges_e": {"Pd": -0.18, "Ag": 0.08, "Ga": 0.66}, "mean_basin_volumes_Å3": {"Pd": 16.0, "Ag": 14.5, "Ga": 12.1}}, "structure": {"cell": {"a": 4.143, "b": 10.63, "c": 4.112}, "sites": [["Pd", "4i", 0, 0.3392, 0], ["Pd", "4j", 0, 0.162, 0.5], ["Ag", "2a", 0, 0, 0], ["Ga", "2c", 0.5, 0, 0.5]], "relaxed_in": "r²SCAN", "starting_structure": "a calculated one from the Alexandria database"}, "ground_state": {"method": "r²SCAN", "program": "our DFT code", "energy_above_hull_meV_per_atom": 65, "magnetic_order": "none"}, "run_times": {"this_property": ["Our DFT code, r²SCAN single point with Bader charges (6 atoms, 960 k-points): 23 s on 4 vCPUs (AMD EPYC)."]}}